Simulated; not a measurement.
{"formula": "Ga4As3P", "space_group": "P-43m", "property": "doping limits", "method": {"name": "r²SCAN supercells of the charged native defects, at one k-point, corrected for their size, and set against HSE06's band edges", "program": "VASP 6.6.1, with our DFT code for the band edges and the permittivity, and pydefect 0.10.1 for the correction", "known_error": "Where two crystals' limits differed by 0.75 eV or more, the one with the lower value had reached the higher measured carrier density in 26 of 26 p-type pairs, mostly against three oxides, and 36 of 47 n-type ones, and in wide gaps the limits can be too hopeful by 0.7 eV or more."}, "notes": ["The limits are from vacancies of Ga, As and P; interstitial Ga, As and P; the antisites P on Ga, As on Ga, Ga on P and Ga on As. Net charges are in brackets, with any spin. With its electrons paired, each is taken at its usual charges, or, if it has none, at growing charges of both signs, up to one that is too great for it, and beyond 4 only as far as its ions' full charges lead. Unpaired electrons are tried where one of those states has a level for them. A listed state needn't be the defect's stable one anywhere in the gap, and at a high charge may include carriers that the host traps beside it. The supercell has 48 atoms, and its images lie 9.7 Å apart. There, at one mean-value k-point, away from Γ, VASP relaxed 81 defect structures with PBEsol, and then, with r²SCAN, each defect's best at each charge that it held. A relaxation stops, often at its first step in the second functional, once it is predicted to gain under 4 meV more in the first or 8 meV in the second, and that gain is counted. One that runs out of steps may have up to 50 meV left. The size correction (after Kumagai and Oba) uses a static permittivity of 12.9.", "A limit is the Fermi level at which the first of these native defects costs nothing, and says nothing of whether a dopant dissolves or is shallow.", "The remaining notes are on the crystal's structure and ground state.", "The gap in r²SCAN is typically 20 to 30% too narrow, by our tests."], "values": {"host_band_gap_eV": 1.67, "p_type_limit_above_valence_band_eV": -0.8, "n_type_limit_below_conduction_band_eV": -0.16, "growth_for_these_limits": "the best for each doping"}, "structure": {"cell": {"a": 5.611}, "sites": [["Ga", "4e", 0.2457, 0.2457, 0.2457], ["As", "3c", 0, 0.5, 0.5], ["P", "1a", 0, 0, 0]], "relaxed_in": "r²SCAN", "starting_structure": "an ordered model of a disordered alloy, made by putting other elements into a structure from the Materials Project or the Crystallography Open Database and relaxing it with the learned potential PET-OMat"}, "ground_state": {"method": "r²SCAN", "program": "our DFT code", "energy_above_hull_meV_per_atom": 5, "magnetic_order": "none"}, "notes_on_the_results": {"notes": ["Aligned by the mean electrostatic potential, HSE06's valence-band top lies 0.18 eV below r²SCAN's, and its conduction-band bottom 0.23 eV above r²SCAN's, whose gap is 1.26 eV with the supercell's settings. The chemical potentials are bounded by the crystal's competing phases, calculated in our DFT code with r²SCAN at 0 K. Any lower form of its own formula is ignored. These energies put the crystal 5 meV per atom above its competing phases of other formulas, which is within the functional's error, so it is taken as level with them, which narrows the chemical potentials' range or fixes them.", "p-type limit: −0.80 eV, counted from the valence-band top into the gap, and so inside the band. Only with the Fermi level there would the P vacancy (3+) and As on Ga (2+) cost nothing. This is with chemical potentials, counted from the elements at 0 K, of −0.35 eV for Ga, −0.55 eV for As and −0.70 eV for P, in equilibrium with solid GaAs from the Materials Project and solid GaP from the Materials Project.", "In that growth, with the Fermi level at the valence-band top, the formation energies, in the order in which the donors would pin it, are 2.41 eV for the P vacancy (3+), 1.60 eV for As on Ga (2+), 2.52 eV for interstitial Ga (3+), 1.70 eV for P on Ga (2+), 2.58 eV for the As vacancy (3+), 2.44 eV for interstitial Ga (2+, spin 1/2), 3.87 eV for interstitial As (3+), 2.66 eV for the P vacancy (2+, spin 1/2), 2.73 eV for the As vacancy (2+, spin 1/2), 4.31 eV for interstitial P (3+), 3.89 eV for interstitial As (2+, spin 1/2), 3.93 eV for interstitial P (2+, spin 1/2), 2.03 eV for As on Ga (+, spin 1/2), 2.35 eV for interstitial Ga (+), 2.39 eV for P on Ga (+, spin 1/2), 2.56 eV for the P vacancy (+), 2.60 eV for the As vacancy (+), 3.43 eV for interstitial P (+) and 3.62 eV for interstitial As (+). Where a defect costs more at a greater charge, by these energies it never takes that charge with the Fermi level in the gap. Around the P vacancy (3+), its 4 nearest Ga (at first 2.39 Å away) move about 0.6 Å outwards.", "n-type limit: −0.16 eV, counted from the conduction-band bottom into the gap, and so inside the band. Only with the Fermi level there would the Ga vacancy (3−) and Ga on P (2−) cost nothing. By HSE06's edges that is too near the edge to tell whether n-type doping is hindered. This is with chemical potentials, counted from the elements at 0 K, of −0.37 eV for Ga, −0.54 eV for As and −0.68 eV for P, in equilibrium with solid GaAs from the Materials Project and solid GaP from the Materials Project.", "In that growth, with the Fermi level at the conduction-band bottom, the formation energies, in the order in which the acceptors would pin it, are 0.47 eV for the Ga vacancy (3−), 0.31 eV for Ga on P (2−), 0.41 eV for Ga on As (2−), 2.32 eV for the P vacancy (4−, spin 1/2), 2.51 eV for the As vacancy (4−, spin 1/2), 1.93 eV for the P vacancy (3−), 1.35 eV for the Ga vacancy (2−, spin 1/2), 2.14 eV for the As vacancy (3−), 2.22 eV for the P vacancy (2−, spin 1/2), 2.24 eV for the As vacancy (2−, spin 1/2), 1.27 eV for Ga on P (−, spin 1/2), 1.29 eV for Ga on As (−, spin 1/2), 5.65 eV for interstitial P (3−), 6.42 eV for interstitial As (3−), 2.34 eV for the As vacancy (−), 2.37 eV for the P vacancy (−), 5.38 eV for interstitial P (2−, spin 1/2), 3.14 eV for interstitial P (−) and 3.63 eV for interstitial As (−). Where a defect costs more at a greater charge, by these energies it never takes that charge with the Fermi level in the gap. Around the Ga vacancy (3−), its nearest P (at first 2.39 Å away) moves about 0.15 Å inwards, and its 3 nearest As (at first 2.44 Å away) move about 0.3 Å inwards.", "Interstitial As (2−) is left out, since it doesn't hold that charge here, and gives electrons to the conduction band or to distant atoms. Whether a defect holds a charge was tested only in PBEsol or r²SCAN, so a state that is left out might be held with the Fermi level between r²SCAN's band edge and HSE06's. The n-type limit lies beyond r²SCAN's own band edge, so such a state could pin the Fermi level sooner. Far inside a band, a charge state that wasn't calculated can form first. So may one that the defect doesn't hold at the band's edge. Such a limit can therefore be too hopeful, by up to about 1 eV."]}, "run_times": {"this_property": ["Our DFT code, r²SCAN single point (8 atoms, 54 k-points): 6 s on 4 vCPUs (AMD EPYC).", "Our DFT code, HSE06 single point with band energies (8 atoms, 5×5×5 k-mesh, bands at 2 k-points): 35 s on 16 vCPUs (AMD EPYC).", "Our DFT code, r²SCAN single point with band energies (8 atoms, 5×5×5 k-mesh, bands at 4 k-points): 7 s on 4 vCPUs (AMD EPYC).", "Our DFT code, r²SCAN DFPT Γ-point phonons, permittivity and Born charges with their ground state (8 atoms, 128 k-points, 432-point k-mesh for the density and further k-points of its own for the field's response): 66 s on 16 vCPUs (AMD EPYC).", "pydefect, finite-size charge corrections, 119 runs: 2 to 3 s each on 4 vCPUs, summing to 4.3 min.", "Its runs, timed or not, include those on the perfect crystal, and any on an element, but not those behind its hull of competing phases."]}}